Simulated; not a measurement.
{"film": "densified amorphous SiO₂", "guest": "La", "method": "Plane-wave PAW DFT in our DFT code, at Γ, in fixed periodic cells with one added atom of the guest. Many starts were proposed by a learned potential, and r²SCAN found every structure here, with a cutoff of 330 eV, coarse grids and a held total spin. Energies are single points at those structures, with a free spin and the program's search for lower electronic states, in r²SCAN, r²SCAN+rVV10 and PBEsol at 570 eV, and in HSE06 and DD-PBE0 at 510 eV. (The cutoffs are smooth, and the program's warnings quote their upper ends, 10% higher.) Another method may prefer another site, spin or path than r²SCAN's. DD-PBE0 is PBE0 with 1/ε∞ of exact exchange, here 0.43. A full shell with a wide gap was tested for a magnetic state only in r²SCAN. There is no spin–orbit coupling, and no thermal or zero-point term. A cell's highest filled and lowest empty Kohn–Sham levels are given where they lie at the guest, shifted for its images, which can put them outside the gap.", "cells": "The film is modelled by 5 periodic cells, with no surface, which were chosen from 12 for a low energy and a wide gap. Each was built from chosen groups, with no dangling bond, by Wooten, Winer and Weaire's bond switching on our own rough springs, at a chosen 2.7 g/cm³, so its chemistry is assumed, and a deposited film has more defects. The learned potential PET-MAD-S 1.6 then relaxed each, with or without a brief anneal, and kept whichever of 40 or more local disturbances lowered it, and r²SCAN+rVV10 relaxed it to zero stress. This record uses 2 of them.", "check_against_measurements": "We found no measured energy of solution or charge level to check these against. Ten ions' bonds in silica, two silicate glasses and As₂Se₃ were a mean of 3.7% from those in X-ray absorption, and mostly too long, which missed our mark of 3%. The measured ions have compensating charges nearby, which these lack, and six are in a glass of another composition.", "known_errors": "Cells scatter by a median 0.14 eV, and in 10 trials another seed's first search moved the stablest energy by a mean of 0.15 eV (each about 6% of a typical one), and at worst by 0.65 eV. In cells four times as large, 9 energies at charge +1 moved by a mean of 0.02 eV (about 1%), 16 at +2 by 0.10 eV (2%), and 10 at higher charges by 0.25 eV (5%), and at worst by 0.53 eV. About a tenth of charged sites have a potential that is centred away from the guest, and can be further off. VASP's r²SCAN, at the same structures, differed from 21 energies of solution by a mean of 0.04 eV (1.5%). A search twice as hard found a site over 0.1 eV lower for 16 of 81 charges, and ended that much higher for 3. Real films have rarer and deeper sites, and other defects, than a few small cells do, and their density may differ.", "film_alone": {"atoms_in_a_cell": {"Si": 40, "O": 80}, "density_g_per_cm3": 2.57, "r²SCAN_permittivity_at_Γ_as_a_median_of_three_cells": {"static": 4.32, "optical": 2.33}, "gap_at_Γ_eV": {"r²SCAN": 6.37, "r²SCAN+rVV10": 6.26, "PBEsol": 5.62, "HSE06": 7.54, "DD-PBE0": 10.23}}, "definitions": "An energy of solution is that of moving one atom from its own crystal (fcc La, relaxed in each semilocal method on a dense mesh), or from the vacuum, to the lowest site found in a cell. Any electrons go to or from the middle of that method's gap. A real contact sets another Fermi level, and each eV higher adds the charge × 1 eV, so a negative energy needn't mean that the metal dissolves. A charge is the whole cell's, and needn't be the guest's oxidation state. Its images are corrected by Kumagai and Oba's scheme. Charges from 0 to +3 were tried. A learned potential relaxed over 100 starts in a cell, in its voids and its bonds, and at each charge r²SCAN relaxed the lowest few and some others. The guest replaces no atom, so a slow reaction with the film could end lower. A charge has values only if r²SCAN leaves no loose electron, hole or spin in the film in at least half of the cells, though the film's own bonds may take up or give a pair of electrons. A level under 0 or over the gap lies in a band. Two of the film's atoms count as bonded up to 0.33 Å over their covalent radii's sum, unless both are Si, Ge, B or P and they share two or more N, O or C neighbours. A bond is listed as broken or made only if their distance also changes by over 0.5 Å, and a metal's contacts with metals, Si or Ge aren't listed.", "stablest_charge_at_mid-gap": {"r²SCAN": "+1", "r²SCAN+rVV10": "+1", "PBEsol": "+1", "HSE06": "+1", "DD-PBE0": "+3"}, "its_mean_energy_of_solution_eV": {"from_its_crystal": {"r²SCAN": -1.85, "r²SCAN+rVV10": -2.1, "PBEsol": -1.62}, "from_the_free_atom": {"r²SCAN": -5.78, "r²SCAN+rVV10": -6.31, "PBEsol": -6.36, "HSE06": -5.74, "DD-PBE0": -6.05}}, "references'_moments_μB": {"the_free_atom": {"r²SCAN": 3.0, "r²SCAN+rVV10": 3.0, "PBEsol": 1.0, "HSE06": 1.0, "DD-PBE0": 3.0}}, "mean_charge_levels_over_the_valence_edge_eV": {"r²SCAN": {"+3/+1": 2.63, "+1/0": 5.08}, "r²SCAN+rVV10": {"+3/+1": 2.63, "+1/0": 5.04}, "PBEsol": {"+3/+1": 2.31, "+1/0": 4.74}, "HSE06": {"+3/+1": 3.5, "+1/0": 6.03}, "DD-PBE0": {"+3/+1": 5.18, "+1/0": 7.66}}, "methods_agree_on": {"the_stablest_charge": false, "the_sign_from_its_crystal": true, "the_sign_from_the_free_atom": true}, "by_charge": {"0": {"mean_from_its_crystal_eV": {"r²SCAN": 0.04, "r²SCAN+rVV10": -0.19, "PBEsol": 0.32}, "mean_from_the_free_atom_eV": {"r²SCAN": -3.89, "r²SCAN+rVV10": -4.4, "PBEsol": -4.43, "HSE06": -3.48, "DD-PBE0": -3.37}, "r²SCAN_lowest_sites": {"cell 1": {"from_its_crystal_eV": 0.2, "film's_bonds_changed": {"broken": {"Si–O": 3}, "made": {"Si–Si": 1, "Si–O": 1}}, "neighbours_Å": "O 2.10, O 2.27, O 2.40, O 2.92, O 3.00, O 3.22", "guest's_Bader_charge_e": 2.09, "cell's_moment_μB": 1.0, "guest's_Hirshfeld_moment_μB": 0.21, "atoms_within_3.6_Å_of_the_guest_xyz": "O -1.16 0.35 -1.72; O -0.34 2.17 0.56; O 2.30 0.66 -0.10; O -1.42 -2.55 0.01; O -2.94 -0.55 0.26; O 1.59 1.77 2.12; O 1.91 -2.26 -1.28; Si 2.56 0.80 -1.86; Si -2.53 -1.93 1.02; Si 0.38 2.84 1.80; O -1.94 -1.38 2.44; Si 2.85 1.53 1.15; Si -1.30 1.28 -2.98; O 2.34 -2.32 1.26"}, "cell 2": {"from_its_crystal_eV": -0.12, "film's_bonds_changed": {"broken": {"Si–O": 2}}, "neighbours_Å": "O 2.18, O 2.24, O 2.62, O 2.65, O 2.73, O 2.88", "guest's_Bader_charge_e": 2.11, "cell's_moment_μB": 1.0, "guest's_Hirshfeld_moment_μB": 0.23, "highest_filled_level": {"over_the_film's_valence_edge_eV": 4.44, "share_on_the_guest": 0.16}, "lowest_empty_level": {"over_the_film's_valence_edge_eV": 6.11, "share_on_the_guest": 0.29}, "atoms_within_3.6_Å_of_the_guest_xyz": "O 1.14 1.39 -1.23; O 0.32 -0.09 2.22; O -2.55 0.61 0.14; O -0.90 2.32 0.91; O -1.49 -0.96 -2.07; O 2.27 -1.68 0.59; Si -1.97 2.18 -0.49; Si -0.84 -0.11 3.30; O -1.46 -3.09 -0.49; Si 1.73 2.84 -1.37"}}}, "+1": {"mean_from_its_crystal_eV": {"r²SCAN": -1.85, "r²SCAN+rVV10": -2.1, "PBEsol": -1.62}, "mean_from_the_free_atom_eV": {"r²SCAN": -5.78, "r²SCAN+rVV10": -6.31, "PBEsol": -6.36, "HSE06": -5.74, "DD-PBE0": -5.91}, "r²SCAN_lowest_sites": {"cell 1": {"from_its_crystal_eV": -1.8, "charge_correction_in_that_eV": 0.42, "film's_bonds_changed": {"broken": {"Si–O": 2}, "made": {"Si–Si": 1}}, "neighbours_Å": "O 2.17, O 2.18, O 2.51, O 2.62, O 2.75, O 2.77, O 2.80, O 2.91", "cell's_moment_μB": 0, "lowest_empty_level": {"over_the_film's_valence_edge_eV": 5.51, "share_on_the_guest": 0.85}, "atoms_within_3.6_Å_of_the_guest_xyz": "O 0.65 1.70 -1.19; O 1.87 0.18 1.12; O -1.04 1.44 1.77; O 0.80 -2.40 -0.67; O 2.21 -0.42 -1.57; O -2.09 -1.77 0.39; O -0.43 -0.57 -2.71; O -0.04 -2.34 1.73; Si 1.88 1.16 -2.08; Si -1.65 -2.13 1.92; Si 1.96 -2.00 -1.77; O -1.98 -0.80 2.77; Si 0.78 -3.34 0.71; Si -1.41 0.65 3.17; Si -1.24 3.05 1.34"}, "cell 2": {"from_its_crystal_eV": -1.91, "charge_correction_in_that_eV": 0.48, "film's_bonds_changed": {"broken": {"Si–O": 2}, "made": {"Si–Si": 1}}, "neighbours_Å": "O 2.11, O 2.13, O 2.76, O 2.77, O 2.92", "cell's_moment_μB": 0, "lowest_empty_level": {"over_the_film's_valence_edge_eV": 4.79, "share_on_the_guest": 0.9}, "atoms_within_3.6_Å_of_the_guest_xyz": "O -1.62 0.70 -1.15; O -1.58 -1.17 0.82; O -0.68 2.39 1.19; O 1.17 -0.56 2.44; O 0.37 -2.27 -1.79; O 1.30 3.18 -0.31; O 1.57 -3.11 0.36; O 3.19 0.88 1.40; Si -3.09 -1.72 0.64"}}}, "+2": {"mean_from_its_crystal_eV": {"r²SCAN": -0.87, "r²SCAN+rVV10": -1.19, "PBEsol": -0.51}, "mean_from_the_free_atom_eV": {"r²SCAN": -4.8, "r²SCAN+rVV10": -5.41, "PBEsol": -5.26, "HSE06": -4.94, "DD-PBE0": -5.51}, "r²SCAN_lowest_sites": {"cell 1": {"from_its_crystal_eV": -0.92, "charge_correction_in_that_eV": 1.56, "film's_bonds_changed": {"broken": {"Si–O": 1}}, "neighbours_Å": "O 2.10, O 2.54, O 2.56, O 2.69, O 2.76, O 2.84, O 2.90, O 3.05", "guest's_Bader_charge_e": 2.27, "cell's_moment_μB": 1.0, "guest's_Hirshfeld_moment_μB": 0.01, "highest_filled_level": {"over_the_film's_valence_edge_eV": 0.53, "share_on_the_guest": 0.01}, "lowest_empty_level": {"over_the_film's_valence_edge_eV": 3.26, "share_on_the_guest": 0.12}, "atoms_within_3.6_Å_of_the_guest_xyz": "O 1.72 0.20 1.17; O -1.21 1.15 1.92; O 0.71 -2.42 -0.46; O -0.78 -0.75 -2.46; O 0.92 1.04 -2.39; O 2.37 -0.70 -1.39; O -2.21 -1.78 0.58; O -0.18 -2.37 1.91; Si 1.91 -2.24 -1.58; Si 2.55 0.79 -2.13; O 0.05 3.27 0.99; Si -1.39 2.77 1.50; Si -0.05 0.33 -3.51; O -2.34 2.64 0.20; Si -1.80 -2.22 2.10; Si 0.59 -3.41 0.89"}, "cell 2": {"from_its_crystal_eV": -0.82, "charge_correction_in_that_eV": 1.66, "film's_bonds_changed": "none", "neighbours_Å": "O 2.49, O 2.69, O 2.69, O 2.75, O 2.77, O 2.97, O 2.97, O 3.05, O 3.21", "guest's_Bader_charge_e": 1.78, "cell's_moment_μB": 1.0, "guest's_Hirshfeld_moment_μB": 0.65, "highest_filled_level": {"over_the_film's_valence_edge_eV": 3.0, "share_on_the_guest": 0.59}, "lowest_empty_level": {"over_the_film's_valence_edge_eV": 3.66, "share_on_the_guest": 0.91}, "atoms_within_3.6_Å_of_the_guest_xyz": "O -1.77 1.37 -1.10; O 0.71 -2.43 0.89; O 1.10 2.46 0.03; O 1.82 -0.46 2.00; O -2.04 1.34 1.30; O 2.81 0.60 -0.73; O -1.80 -2.36 0.09; O -0.30 0.42 3.00; O 0.66 -1.78 -2.59; Si 2.20 -1.98 1.49; Si 2.32 2.13 -1.10; O -1.32 -0.11 -3.12; Si -3.00 1.67 -0.02; Si -0.74 -3.25 0.98; Si -1.61 1.45 -2.73; Si -1.62 1.37 2.90"}}}, "+3": {"mean_from_its_crystal_eV": {"r²SCAN": -0.73, "r²SCAN+rVV10": -1.09, "PBEsol": -0.61}, "mean_from_the_free_atom_eV": {"r²SCAN": -4.66, "r²SCAN+rVV10": -5.3, "PBEsol": -5.36, "HSE06": -5.19, "DD-PBE0": -6.05}, "r²SCAN_lowest_sites": {"cell 1": {"from_its_crystal_eV": -0.43, "charge_correction_in_that_eV": 3.58, "film's_bonds_changed": "none", "neighbours_Å": "O 2.37, O 2.51, O 2.56, O 2.56, O 2.63, O 2.76, O 2.76, O 2.92, O 2.93, O 2.99", "guest's_Bader_charge_e": 2.3, "cell's_moment_μB": 0, "lowest_empty_level": {"over_the_film's_valence_edge_eV": 1.88, "share_on_the_guest": 0.94}, "atoms_within_3.6_Å_of_the_guest_xyz": "O 1.08 -1.99 -0.72; O -1.78 1.35 -1.14; O 2.09 1.45 0.29; O -2.09 -1.37 -0.58; O 0.05 0.72 2.53; O -2.12 -0.09 1.76; O 2.34 -0.94 1.13; O -0.48 -1.89 2.18; O 0.17 2.86 -0.58; O 0.30 1.37 -2.64; Si -0.98 -0.51 2.90; Si -0.72 2.40 -1.87; O -0.54 -1.85 -2.58; Si -3.10 -0.83 0.64; Si 2.29 -2.39 0.34; Si 1.45 2.99 0.43; Si 3.27 0.37 0.73; Si 0.67 -2.82 -2.11; Si -2.11 -1.94 -2.17"}, "cell 2": {"from_its_crystal_eV": -1.03, "charge_correction_in_that_eV": 3.33, "film's_bonds_changed": {"broken": {"Si–O": 2}, "made": {"Si–O": 2}}, "neighbours_Å": "O 2.22, O 2.50, O 2.54, O 2.54, O 2.59, O 2.60, O 2.61, O 2.85", "guest's_Bader_charge_e": 2.26, "cell's_moment_μB": 0, "lowest_empty_level": {"over_the_film's_valence_edge_eV": 3.07, "share_on_the_guest": 0.92}, "atoms_within_3.6_Å_of_the_guest_xyz": "O 1.60 -1.03 -1.13; O 0.64 -1.79 1.62; O -0.79 1.36 -1.99; O 1.62 0.46 1.91; O -1.77 -0.98 -1.62; O -1.98 0.54 1.59; O 1.69 1.44 -1.37; O -0.34 -2.78 -0.52; Si 2.63 0.06 -1.65; Si 0.62 2.12 -2.39; Si 1.84 -1.08 2.48; Si -1.92 0.34 -2.63; O -1.44 2.95 0.73; Si 0.19 -3.23 0.95; Si -1.23 -2.56 -1.88; Si -2.02 2.15 2.02"}}}}, "doubts": ["Some of these results are doubtful; see the notes after them."], "notes_on_the_results": {"doubts": ["At charge 0 in cell 1, in HSE06 and DD-PBE0, an electron lies in the film, away from the guest."]}, "run_times": ["the guest's starting places, by geometry alone, 2 runs: 16 to 37 s each on 4 vCPUs (Intel Xeon).", "relaxations with a learned potential, and not DFT, 16 runs (121 atoms): 7 to 33 s each on one shared H100.", "relaxations at each charge, in r²SCAN at the searches' cutoff, in our DFT code, 2 runs (121 atoms): 1,984 to 3,137 s each on 16 vCPUs (Intel Xeon, Intel Xeon Platinum 8488C).", "single points in r²SCAN, then r²SCAN+rVV10, then PBEsol, with the search for lower states, in our DFT code, 10 runs (120 to 121 atoms): 51 to 414 s each on 8 vCPUs (AMD EPYC, AMD EPYC 9755, Intel Xeon 6975P-C).", "single points in HSE06, then DD-PBE0, with the search for lower states, in our DFT code, 2 runs (120 atoms): 13 to 21 s each on one H200.", "single points in HSE06, then DD-PBE0, with the search for lower states, in our DFT code, 8 runs (121 atoms): 15 to 35 s each on one H100.", "relaxations of the film with the guest taken out, in r²SCAN at the searches' cutoff, in our DFT code, 2 runs (120 atoms): 245 to 620 s each on 4 vCPUs (AMD EPYC 9755, Intel Xeon).", "single points in r²SCAN, with the search for lower states, in our DFT code, 2 runs (120 atoms): 48 to 58 s each on 8 vCPUs (AMD EPYC 9755).", "relaxations at each charge, in r²SCAN at the searches' cutoff, in our DFT code (121 atoms): 585 s on 4 vCPUs (AMD EPYC 9755).", "the free atom in r²SCAN, in our DFT code (1 atoms): 119 s on 8 vCPUs (AMD EPYC).", "the free atom in r²SCAN+rVV10, in our DFT code (1 atoms): 150 s on 8 vCPUs (AMD EPYC).", "the free atom in PBEsol, in our DFT code (1 atoms): 238 s on 8 vCPUs (AMD EPYC).", "the free atom in HSE06, in our DFT code (1 atoms): 66 s on 8 vCPUs (AMD EPYC).", "the free atom in DD-PBE0, in our DFT code (1 atoms): 704 s on 8 vCPUs (AMD EPYC).", "the guest's own crystal, relaxed in r²SCAN, in our DFT code (1 atoms): 37 s on 8 vCPUs (AMD EPYC).", "the guest's own crystal, relaxed in r²SCAN+rVV10, in our DFT code (1 atoms): 22 s on 8 vCPUs (AMD EPYC).", "the guest's own crystal, relaxed in PBEsol, in our DFT code (1 atoms): 11 s on 8 vCPUs (AMD EPYC)."]}